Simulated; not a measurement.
{"formula": "Fe3Al5O12", "space_group": "C2/m", "property": "band gap", "method": {"name": "HSE06, without phonons or spin–orbit coupling", "program": "dft", "known_error": "In our tests on 44 magnetic insulators of 3d metals, HSE06 missed the measured gap, mostly an edge of absorption, by 0.7 eV on average, and was usually too wide."}, "notes": ["Excitations within a partly filled d shell can absorb light far below this gap.", "The remaining notes are on the crystal's structure and ground state.", "r²SCAN+U can choose the wrong magnetic order, or give one to a crystal that really has none."], "values": {"band_gap_eV": 3.66, "gap_type": null, "least_direct_gap_eV": null, "sizes_of_the_largest_moments_within_atomic_spheres_μB": {"Fe": 3.81, "O": 0.24}}, "structure": {"cell": {"a": 9.913, "b": 5.716, "c": 13.953, "beta": 90.22}, "sites": [["Fe", "4i", 0.0046, 0, 0.1208], ["Fe", "4i", 0.3294, 0, 0.2063], ["Fe", "4i", 0.3338, 0, 0.4537], ["Al", "4e", 0.25, 0.25, 0], ["Al", "4i", 0.1649, 0, 0.6643], ["Al", "4i", 0.3403, 0, 0.8385], ["Al", "8j", 0.0818, 0.2465, 0.336], ["O", "4i", 0.0005, 0, 0.7401], ["O", "4i", 0.1617, 0, 0.4002], ["O", "4i", 0.1817, 0, 0.9209], ["O", "4i", 0.322, 0, 0.0756], ["O", "4i", 0.3342, 0, 0.595], ["O", "4i", 0.4834, 0, 0.7488], ["O", "8j", 0.0806, 0.2422, 0.5998], ["O", "8j", 0.1026, 0.259, 0.0848], ["O", "8j", 0.2402, 0.2803, 0.2529]], "relaxed_in": "r²SCAN+U (U = 2.5 eV on Fe)", "starting_structure": "a calculated one from the Alexandria database"}, "ground_state": {"method": "r²SCAN+U", "program": "dft", "energy_above_hull_meV_per_atom": 62, "band_gap_eV": 2.49, "magnetic_order": "antiferromagnetic"}, "notes_on_the_results": {"notes": ["Whether the gap is direct is left open, since the calculated cell, of 80 atoms, is nearly 6 copies of a smaller one, whose bands it folds together."]}, "run_times": {"this_property": ["HSE06 single point with band energies (80 atoms, 8 k-points, bands at 4 k-points, spin-polarised): 97 s on 32 vCPUs (AMD EPYC)."]}}